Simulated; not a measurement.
{"formula": "Al4Sb3As", "space_group": "P-43m", "property": "a dopant's or impurity's charge states, levels and formation energy", "of": {"defect": "interstitial B"}, "series": ["Guests between the atoms in Al4Sb3As (P-43m)", "B between the atoms in different crystals"], "results": {"r²SCAN+rVV10": {"method": {"name": "r²SCAN+rVV10 supercell at one k-point, searched from several starting structures in PBEsol, corrected for its size, and set against HSE06's band edges, with the energies of the states that are stable or nearly so from a larger supercell of 96 atoms at four k-points", "program": "VASP 6.6.1 for the supercells and the alignment of the band edges, and our DFT code for the host's permittivities, gap in HSE06 and competing phases, with our own scripts for the search, the relaxations and the size correction", "known_error": "As it's run here, against 10 measured levels of interstitials (all in Si or Ge), this method was 0.08 eV off on average, or 7% of the gap (18% at worst), where guessing mid-gap is 27% off. Any that it didn't find in the gap (2) count as at its edge. That passed our mark. The tests of the method as it's run here weren't blind: the calculation, and our rules for which values count, were refined after results on those cases had been seen, though nothing was fitted to them. Formation energies were checked only for 8 interstitial 3d metals in Si, and were 0.43 eV (16%) from measured ones on average, and mostly too low.", "formation_energies": "They are VASP's, all lowered by 0.02 eV, which is our DFT code's difference from it on single points at a charge of +1, each with its own elements. That is because VASP's PAW files here are lighter."}, "values": {"host_band_gap_in_HSE06_eV": 1.42, "stable_charges": [1, 0, -1], "transition_levels": [{"charges": "+1/0", "above_valence_band_eV": 0.98, "below_conduction_band_eV": 0.44}, {"charges": "0/-1", "above_valence_band_eV": 1.05, "below_conduction_band_eV": 0.37}], "formation_energy_with_fermi_level_at_valence_band_top_eV": {"+2": 2.9, "+1": 2.78, "0": 3.76, "-1": 4.81, "-2": 6.53, "-3": 8.46}, "formation_energy_with_fermi_level_in_mid_gap_eV": 3.5, "growth_for_these_energies": {"favours_the_defect": "most", "chemical_potentials_from_elements_at_0_K_eV": {"B": -0.06}, "in_equilibrium_with": ["the phases into which the crystal would decompose, in its place", "solid Al₂₃B₅₀ from the Materials Project", "solid B₆As from the Materials Project", "solid AlAs from the Materials Project"]}, "unpaired_electrons": {"+1": 0, "0": 1, "-1": 0}, "capture_of_a_carrier": {"check_of_the_relaxation_energy": {"method": "r²SCAN+rVV10 in VASP, on its own structures, corrected for each cell's size", "in_the_first_supercell_at_one_k_point_eV": 0.45, "in_96_atoms_with_four_k_points_eV": 0.44}, "charge_before": 0, "captures": "hole", "zero_phonon_line_eV": 0.98, "relaxation_energy_eV": 0.45, "mean_phonon_energy_meV": 19, "huang_rhys_factor": 23.8, "classical_barrier_to_nonradiative_capture_eV": 0.15, "emission_peak_if_radiative_eV": 0.53, "emission_width_at_300_K_eV": 0.37}}, "bader_charges": {"method": "Bader's partition of r²SCAN+rVV10's density in our DFT code, on VASP's structures and spins, in units of e. They are usually much smaller than formal charges.", "by_the_cell's_charge": {"+1": {"guest": -1.12, "nearest_neighbours": [{"element": "Al", "count": 1, "mean_charge": 1.81, "in_the_perfect_crystal": 1.91}, {"element": "Sb", "count": 3, "mean_charge": -1.23, "in_the_perfect_crystal": -1.87}]}, "0": {"guest": -1.04, "nearest_neighbours": [{"element": "Al", "count": 1, "mean_charge": 1.47, "in_the_perfect_crystal": 1.91}, {"element": "Sb", "count": 3, "mean_charge": -1.28, "in_the_perfect_crystal": -1.87}]}, "−1": {"guest": -1.3, "nearest_neighbours": [{"element": "Al", "count": 2, "mean_charge": 1.93, "in_the_perfect_crystal": 1.91}, {"element": "As", "count": 1, "mean_charge": -1.31, "in_the_perfect_crystal": -2.03}]}}}, "second_code": {"method": "Our DFT code repeated the stable states in r²SCAN+rVV10 as single points on VASP's structures and spins, with its own PAW files and its own energies of the elements. It then searched each for a lower electronic state, with the spin free and the atoms held. The structures, the band edges, any change in a larger supercell and any hydrogen-like estimate are taken from the first calculation, so those aren't checked.", "levels_above_valence_band": {"(+1/0)": {"VASP_eV": 0.98, "dft_eV": 1.0, "difference_as_percent_of_the_gap": 1.3}, "(0/−1)": {"VASP_eV": 1.05, "dft_eV": 1.05, "difference_as_percent_of_the_gap": 0.1}}, "formation_energy_from_the_elements_in_mid_gap": {"VASP_eV": 3.46, "dft_eV": 3.44, "difference_as_percent": -0.5}, "search_by_charge": {"+1": "It found no state more than 0.05 eV lower.", "0": "It found no state more than 0.05 eV lower.", "−1": "It found no state more than 0.05 eV lower."}}, "g0w0": {"method": "Our DFT code ran G₀W₀ from r²SCAN, without spin–orbit coupling, on the host's own cell, with a k-mesh of 4×4×4, and on the defect's closed shells, with the supercell's 48 sites and one k-point. A closed shell's quasiparticle gives the level with the atoms held, and our own code corrects that for the cell's size, taking its charge as a point. VASP's energy of the relaxation that follows is added where an electron leaves, and subtracted where one arrives. A level that takes several electrons at once is the mean of its steps. These levels weren't converged in the cell's size or checked against measurements, and a d or f level can depend strongly on the functional from which G₀W₀ starts.", "host's_gap_eV": 1.66, "levels": {"(+1/0)": {"r²SCAN+rVV10's_level_as_percent_of_HSE06's_gap": 69, "G₀W₀'s_level_above_its_valence_band_eV": 1.12, "as_percent_of_its_gap": 68, "steps": [{"from_charge": 1, "to_charge": 0, "G₀W₀'s_level_with_the_atoms_held_eV": 1.62, "r²SCAN+rVV10's_relaxation_energy_eV": 0.49, "change_in_a_larger_supercell_eV": -0.01}]}, "(0/−1)": {"r²SCAN+rVV10's_level_as_percent_of_HSE06's_gap": 74, "G₀W₀'s_level_above_its_valence_band_eV": 1.14, "as_percent_of_its_gap": 68, "steps": [{"from_charge": -1, "to_charge": 0, "G₀W₀'s_level_with_the_atoms_held_eV": 0.88, "r²SCAN+rVV10's_relaxation_energy_eV": 0.25}]}}}}, "HSE06": {"method": {"name": "HSE06 supercell at one k-point, with the atoms relaxed from where r²SCAN+rVV10 left them after a search in PBEsol, and corrected for its size, with r²SCAN+rVV10's changes of energy in a larger supercell of 96 atoms at four k-points", "program": "Our DFT code, after the semilocal runs in VASP 6.6.1, with our own scripts for the search, the relaxations and the size correction", "known_error": "As it's run here, against 9 measured levels of interstitials (all in Si or Ge), this method was 0.13 eV off on average, or 12% of the gap (28% at worst), where guessing mid-gap is 26% off. Any that it didn't find in the gap (2) count as at its edge. That missed our pass mark, since it lacked over a fifth of the levels. It gave no value for 1 more. The tests of the method as it's run here weren't blind: the calculation, and our rules for which values count, were refined after results on those cases had been seen, though nothing was fitted to them."}, "values": {"host_band_gap_eV": 1.42, "stable_charges": [1, 0, -1], "transition_levels": [{"charges": "+1/0", "above_valence_band_eV": 1.0, "below_conduction_band_eV": 0.42}, {"charges": "0/-1", "above_valence_band_eV": 1.01, "below_conduction_band_eV": 0.41}], "capture_of_a_carrier": {"check_of_the_relaxation_energy": {"method": "r²SCAN+rVV10 in VASP, on its own structures, corrected for each cell's size", "in_the_first_supercell_at_one_k_point_eV": 0.45, "in_96_atoms_with_four_k_points_eV": 0.44}, "charge_before": 0, "captures": "hole", "zero_phonon_line_eV": 1.0, "relaxation_energy_eV": 0.47, "mean_phonon_energy_meV": 20, "huang_rhys_factor": 23.7, "classical_barrier_to_nonradiative_capture_eV": 0.15, "emission_peak_if_radiative_eV": 0.53, "emission_width_at_300_K_eV": 0.37}}}, "DD-RSH-CAM": {"method": {"name": "DD-RSH-CAM supercell at one k-point, with the atoms relaxed from where r²SCAN+rVV10 left them after a search in PBEsol, and corrected for its size, with r²SCAN+rVV10's changes of energy in a larger supercell of 96 atoms at four k-points", "program": "Our DFT code, after the semilocal runs in VASP 6.6.1, with our own scripts for the search, the relaxations and the size correction", "known_error": "As it's run here, against 9 measured levels of interstitials (all in Si or Ge), this method was 0.23 eV off on average, or 20% of the gap (54% at worst), and mostly too high, where guessing mid-gap is 26% off. Any that it didn't find in the gap (2) count as at its edge. That missed our pass mark, since it lacked over a fifth of the levels. It gave no value for 1 more. The tests of the method as it's run here weren't blind: the calculation, and our rules for which values count, were refined after results on those cases had been seen, though nothing was fitted to them."}, "values": {"host_band_gap_eV": 1.47, "stable_charges": [1, 0, -1], "transition_levels": [{"charges": "+1/0", "above_valence_band_eV": 1.01, "below_conduction_band_eV": 0.46}, {"charges": "0/-1", "above_valence_band_eV": 1.07, "below_conduction_band_eV": 0.41}], "capture_of_a_carrier": {"check_of_the_relaxation_energy": {"method": "r²SCAN+rVV10 in VASP, on its own structures, corrected for each cell's size", "in_the_first_supercell_at_one_k_point_eV": 0.45, "in_96_atoms_with_four_k_points_eV": 0.44}, "charge_before": 0, "captures": "hole", "zero_phonon_line_eV": 1.01, "relaxation_energy_eV": 0.44, "mean_phonon_energy_meV": 19, "huang_rhys_factor": 23.2, "classical_barrier_to_nonradiative_capture_eV": 0.18, "emission_peak_if_radiative_eV": 0.57, "emission_width_at_300_K_eV": 0.36}}}}, "agreement": "The functionals r²SCAN+rVV10, HSE06 and DD-RSH-CAM agree that this defect can turn positive (a donor level) or negative (an acceptor level), and that it is stable at a charge of +1, 0 and −1. A level counts here however deep it is, and needn't dope the crystal. Of the levels that can be compared, (0/−1) differs most: r²SCAN+rVV10, HSE06 and DD-RSH-CAM put it 74%, 71% and 73% of the way up their gaps, and differ by 3% of the gap. These results aren't independent: the hybrids start from r²SCAN+rVV10's structures and spins, or from each other's, and try no other charge, and r²SCAN+rVV10 takes HSE06's band edges.", "formation_energy_from_the_elements_in_mid_gap": {"about": "The guest comes from its element at 0 K, and any atom that it replaces returns to its own, so no compound limits their chemical potentials. The Fermi level is in the middle of HSE06's gap, and each method has its own lowest charge there. The elements have r²SCAN's structures and magnetic orders in each method, but for weak moments and moves worth under 0.05 eV, and any change that r²SCAN found in a larger supercell is added in each. Unless it's noted otherwise, the r²SCAN and rev-vdW-DF2 values are VASP's, shifted by our DFT code's difference from it on single points in r²SCAN. The HSE06 value comes from the same code and supercells as its levels, with no dispersion forces. The rev-vdW-DF2 value comes from single points in VASP on r²SCAN's structures and spins, at each charge within 0.5 eV of the lowest in r²SCAN. HSE06's and rev-vdW-DF2's formation energies haven't been checked against measurements.", "r²SCAN+rVV10": {"program": "VASP, shifted towards our DFT code", "charge": 1, "energy_eV": 3.44}, "HSE06": {"program": "our DFT code", "charge": 1, "energy_eV": 3.51, "by_charge_with_fermi_level_at_valence_band_top_eV": {"+1": 2.8, "0": 3.8, "−1": 4.81}}, "rev-vdW-DF2": {"program": "VASP, shifted towards our DFT code", "charge": 1, "energy_eV": 3.22}, "agreement": {"on_the_sign": "they agree", "spread_eV": 0.29, "spread_as_percent_of_the_mean_size": 9}}, "explaining_quantities": {"about": "These are for the first supercell, and the charges that came out stable, except those whose energy is only an estimate. Each functional relaxes from the last one's structure, and stops once it's predicted to gain under 8 meV more (16 in r²SCAN, after its first step), so distances may be a few hundredths of an Å off its own minimum, or still the last one's. One k-point can split bonds that should be equal, by as much as 6% for a soft centre in a narrow gap, and so a splitting of that size doesn't show a real distortion. A guest's move off its site may be false too. Orbitals are Kohn–Sham ones at the supercell's one k-point, which misses the band edges, and count from that functional's own valence-band top with no correction for the cell's charge, so they aren't transition levels. The nearest atoms needn't all be bonded.", "host_band_edges_on_r²SCAN+rVV10's_structure_with_the_mean_potentials_aligned": {"r²SCAN+rVV10": {"valence_band_top_eV": 0.0, "conduction_band_bottom_eV": 1.13}, "HSE06": {"valence_band_top_eV": -0.26, "conduction_band_bottom_eV": 1.17}}, "host_static_permittivity_in_r²SCAN_principal_values": [11.3, 11.3, 11.3], "r²SCAN+rVV10": {"moments_and_shares": "within VASP's atomic spheres", "by_charge": {"+1": {"nearest_atoms_Å": {"Al": [2.01], "Sb": [2.3, 2.3, 2.32]}, "largest_move_of_a_host_atom_Å": 1.19, "the_cell's_moment_μB": 0, "highest_filled_orbital": {"eV": -0.3, "percent_on_the_guest": 11}, "lowest_empty_orbital": {"eV": 1.34, "percent_on_the_guest": 8}}, "0": {"nearest_atoms_Å": {"Al": [2.05], "Sb": [2.27, 2.31, 2.31]}, "largest_move_of_a_host_atom_Å": 1.41, "the_cell's_moment_μB": 1, "moment_on_the_guest_μB": 0.03, "highest_filled_orbital": {"eV": 0.44, "percent_on_the_guest": 9}, "lowest_empty_orbital": {"eV": 1.28, "percent_on_the_guest": 7}}, "-1": {"nearest_atoms_Å": {"As": [1.98], "Al": [2.09, 2.1, 3.14]}, "largest_move_of_a_host_atom_Å": 1.26, "the_cell's_moment_μB": 0, "highest_filled_orbital": {"eV": 0.5, "percent_on_the_guest": 16}, "lowest_empty_orbital": {"eV": 1.47, "percent_on_the_guest": 32}}}}, "HSE06": {"moments_and_shares": "Hirshfeld's and Voronoi's, in our DFT code", "by_charge": {"+1": {"nearest_atoms_Å": {"Al": [2.0], "Sb": [2.29, 2.29, 2.31]}, "largest_move_of_a_host_atom_Å": 1.18, "the_cell's_moment_μB": 0, "highest_filled_orbital": {"eV": -0.34, "percent_on_the_guest": 8}, "lowest_empty_orbital": {"eV": 1.68, "percent_on_the_guest": 3}}, "0": {"nearest_atoms_Å": {"Al": [2.04], "Sb": [2.26, 2.31, 2.31]}, "largest_move_of_a_host_atom_Å": 1.4, "the_cell's_moment_μB": 1, "moment_on_the_guest_μB": 0.04, "highest_filled_orbital": {"eV": 0.56, "percent_on_the_guest": 5}, "lowest_empty_orbital": {"eV": 1.57, "percent_on_the_guest": 4}}, "-1": {"nearest_atoms_Å": {"As": [1.98], "Al": [2.09, 2.11, 3.17]}, "largest_move_of_a_host_atom_Å": 1.24, "the_cell's_moment_μB": 0, "highest_filled_orbital": {"eV": 0.48, "percent_on_the_guest": 13}, "lowest_empty_orbital": {"eV": 1.86, "percent_on_the_guest": 17}}}}, "DD-RSH-CAM": {"moments_and_shares": "Hirshfeld's and Voronoi's, in our DFT code", "by_charge": {"+1": {"nearest_atoms_Å": {"Al": [2.0], "Sb": [2.29, 2.29, 2.31]}, "largest_move_of_a_host_atom_Å": 1.18, "the_cell's_moment_μB": 0, "highest_filled_orbital": {"eV": -0.34, "percent_on_the_guest": 8}, "lowest_empty_orbital": {"eV": 1.73, "percent_on_the_guest": 3}}, "0": {"nearest_atoms_Å": {"Al": [2.04], "Sb": [2.26, 2.31, 2.31]}, "largest_move_of_a_host_atom_Å": 1.41, "the_cell's_moment_μB": 1, "moment_on_the_guest_μB": 0.04, "highest_filled_orbital": {"eV": 0.54, "percent_on_the_guest": 5}, "lowest_empty_orbital": {"eV": 1.61, "percent_on_the_guest": 4}}, "-1": {"nearest_atoms_Å": {"As": [1.98], "Al": [2.09, 2.11, 3.17]}, "largest_move_of_a_host_atom_Å": 1.24, "the_cell's_moment_μB": 0, "highest_filled_orbital": {"eV": 0.46, "percent_on_the_guest": 13}, "lowest_empty_orbital": {"eV": 1.91, "percent_on_the_guest": 16}}}}}, "structure": {"host": {"relaxed_in": "r²SCAN+rVV10", "relaxed_by": "our DFT code", "cell": {"a": 6.035}, "sites": [["Al", "4e", 0.2401, 0.2401, 0.2401], ["Sb", "3c", 0, 0.5, 0.5], ["As", "1a", 0, 0, 0]], "starting_structure": "an ordered model of a disordered alloy, made by putting other elements into a structure from the Materials Project or the Crystallography Open Database and relaxing it with the learned potential PET-OMat"}, "defect_in_r²SCAN+rVV10": {"supercell_vectors_Å": [[-6.035, -6.035, 6.035], [-6.035, 6.035, 6.035], [-6.035, 0.0, -12.07]], "the_16_nearest_atoms_from_the_guest_by_charge_Å": {"+1": [["Al", -1.07, -1.15, -1.26], ["Sb", 1.1, -1.7, 1.09], ["Sb", -1.7, 1.1, 1.09], ["Sb", 1.12, 1.1, -1.71], ["Al", -0.41, 2.73, 2.72], ["Al", 2.75, -0.46, 2.73], ["Al", 2.76, 2.75, -0.45], ["Al", -0.48, -3.27, 2.6], ["Al", -3.26, 2.61, -0.48], ["Al", -0.45, 2.62, -3.28], ["Al", 2.63, -3.26, -0.48], ["Al", -3.31, -0.45, 2.59], ["Al", 2.65, -0.47, -3.29], ["As", -2.46, -2.49, -2.48], ["Sb", 4.13, 1.09, 1.08], ["Sb", 1.12, 4.14, 1.09]], "0": [["Al", -0.32, -1.46, -1.41], ["Sb", -1.69, 1.07, 1.07], ["Sb", 1.14, -1.61, 1.2], ["Sb", 1.16, 1.18, -1.62], ["Al", -0.44, 2.72, 2.73], ["Al", 2.8, 2.81, -0.38], ["Al", 2.8, -0.4, 2.83], ["As", -2.35, -2.35, -2.3], ["Al", 2.57, -3.2, -0.46], ["Al", 2.62, -0.44, -3.21], ["Al", -0.42, 2.65, -3.21], ["Al", -0.46, -3.23, 2.64], ["Al", -3.25, 2.63, -0.44], ["Al", -3.28, -0.43, 2.63], ["Sb", 4.17, 1.13, 1.14], ["Sb", 1.14, 4.16, 1.16]], "-1": [["As", -0.73, -0.31, -1.81], ["Al", 1.27, 1.48, 0.75], ["Al", -1.32, -1.38, 0.88], ["Al", 1.37, -1.39, -2.46], ["Al", -1.57, 1.77, -2.71], ["Sb", 2.96, 0.14, 2.3], ["Sb", -3.09, 0.1, 2.19], ["Sb", -0.1, 3.16, 2.26], ["Sb", -0.05, -3.07, 2.41], ["Sb", 2.84, -2.84, -0.78], ["Sb", -2.94, -2.83, -0.79], ["Sb", 2.86, 3.06, -0.75], ["Al", 1.37, -1.35, 3.81], ["Sb", -3.01, 3.1, -0.91], ["Al", -1.63, 1.62, 3.77], ["Al", 4.46, -1.33, 0.7]]}}}, "notes": {"on all the methods": ["Charges from +3 to −3 were calculated, in a supercell of 48 atoms whose images lie 10.5 Å apart. There, at one mean-value k-point, away from Γ, VASP relaxed 236 defect structures with PBEsol, and then, with r²SCAN+rVV10, the best at each charge that the defect held. A relaxation stops, often at its first step in the second functional, once it is predicted to gain under 4 meV more in the first or 8 meV in the second (16 after its first step), and that gain is counted. One that runs out of steps may have up to 50 meV left. The size correction (after Kumagai and Oba) uses a static permittivity of 11.3. Of the structures in PBEsol, 132 began from random places, at charges of +3, +2, +1, 0, −1 and −2, and seven of these came to no usable end. An earlier best structure at each such charge was also relaxed further in PBEsol, towards a tolerance of 0.2 meV. Where PBEsol left other forms near the best there, the lowest few were relaxed in r²SCAN+rVV10 too. Last, eleven in PBEsol began from the best structure of a nearby charge, which led to a lower state at a charge of −1. That stage, with its finds carried to nearby charges, lowered the first supercell's own state by 0.27 eV at +1, 0.28 eV at 0 and 0.06 eV at −1. Since the first supercell's size can decide between close structures, one more of them, at a charge of −1, was relaxed in r²SCAN+rVV10 in a larger one too. No clearly lower state came of that.", "At a charge of −3 at least one starting structure didn't settle, or moved atoms too far out for this cell, and is left out.", "Only its likeliest places and some random ones were calculated, so a lower one may have been missed.", "A guest that takes a host atom's site, and leaves that atom between the others, can count as this defect too, but the search often misses such forms. The values aren't compared with those of the two as separate defects, which may cost less.", "Only the nearest neighbours are listed, so longer bonds may be left out.", "Every value leaves out spin–orbit coupling, which in r²SCAN+rVV10 narrows the host's gap by 0.18 eV (16%).", "The host was relaxed with its symmetry kept. On a coarser k-mesh that both codes took, VASP's gap with the supercell's PAW files differs from our DFT code's in HSE06 by +0.018 eV (+1.3%), and in DD-RSH-CAM by +0.088 eV (+6.0%). The conduction-band bottom is set by our DFT code's gap, so depths below it from VASP's cells would change by as much against VASP's own.", "DD-RSH-CAM's share of exact exchange comes from the electronic permittivity in r²SCAN, and wasn't made self-consistent. Fitted to the screening in the random-phase approximation on r²SCAN's bands, its inverse range is 1.16 Å⁻¹.", "The search can still miss a lower structure. In 91 settled defects of a random sample, twelve further random starting structures at each charge that they held lowered the least energy at some Fermi level by over 0.1 eV in 11, in r²SCAN's first supercell. The median of those falls was 0.4 eV (17% of the gap), and the largest 1.9 eV. Counting unstable charges too, 27 of 424 states fell by over 0.1 eV. This record's search had one more round than was tested there, and how often that still misses a structure wasn't measured.", "At a charge of +1, 0 and −1, the search's last stage replaced its earlier state, for a gain of under 0.5 eV. That earlier state could still be the lower in a larger supercell or a hybrid.", "To scale any error here, 0.1 eV is 7% of this crystal's gap in HSE06. The tests and other runs of ours that the methods' notes cite mostly used earlier builds of the programs."], "on r²SCAN+rVV10": ["Aligned by the mean electrostatic potential, HSE06's valence-band top lies 0.26 eV below r²SCAN+rVV10's, and its conduction-band bottom 0.04 eV above r²SCAN+rVV10's, whose gap is 1.13 eV with the supercell's settings. Unless it is said below, a deep level stays put while those edges move, so its depth changes by that edge's shift.", "With r²SCAN+rVV10, VASP also relaxed the states that are stable or nearly so in a larger supercell, of 96 atoms whose images lie 14.8 Å apart, and corrected them likewise. That changed their energies by +0.05 eV at +2, −0.01 eV at +1, −0.02 eV at 0, −0.02 eV at −1 and 0.00 eV at −2. In that cell they and the perfect crystal were last relaxed with four k-points in place of one, which by itself changed their energies by up to 0.16 eV. The results include those changes, while the structures and the relaxation that follows a capture are the first cell's. Any other charge takes the change of the nearest one that was repeated. Counting from the valence-band top, the first cell alone gave (+1/0) at 0.99 eV; (0/−1) at 1.05 eV.", "At a charge of +1, it has 1 Al at 2.01 Å and 3 Sb at 2.30 Å, and one Al atom has moved 1.2 Å away from it. At a charge of 0, with one unpaired electron and 38% of the atoms' spin on one Al, it has 1 Al at 2.05 Å and 3 Sb at 2.27 to 2.31 Å, and one Al atom has moved 1.4 Å away from it. At a charge of −1, it has 1 As at 1.98 Å and 2 Al at 2.10 Å, and one As atom has moved 1.3 Å away from it.", "At a charge of −3 it or the atoms near it can rearrange, but the best such structure that was found misses being stable by 0.80 eV where it comes nearest: it has 3 Al at 2.07 Å and 1 As at 2.07 Å, and one As atom has moved 1.6 Å away from it.", "These energies put the crystal 26 meV per atom above its competing phases of other formulas, which is within the functional's error, so it is taken as level with them, which narrows the chemical potentials' range or fixes them. From its element at 0 K, whatever else that would form, it costs 0.06 eV less.", "At a charge of 0 the defect can capture a hole from the valence-band top, which frees 0.98 eV. The atoms then move, by 5.1 amu^½ Å in mass-weighted distance, and give 0.45 eV to phonons, so the emission peaks at 0.53 eV. By the forces that set off that motion, the phonons' mean energy is 19 meV, and so the Huang–Rhys factor is 24. That makes the band 0.22 eV wide at half its height in the cold, and 0.37 eV at 300 K. The two states' parabolas cross 0.15 eV up, which is the classical barrier to capture without light. Any error in HSE06's gap passes into these energies. Stiff modes rule the phonons' mean energy, so the Huang–Rhys factor is a lower bound. In our tests of an earlier version of this method in GaN, emission peaks were 0.15 to 0.9 eV too low, or 4 to 26% of its gap.", "These numbers aren't settled, and are only for information. With the Fermi level at the valence-band top, the formation energy came out at 3.66 eV at a charge of +3.", "The charge 0 is stable by only 0.04 eV, which is within this method's error, so it may not be stable at all.", "The chemical potentials rest on energies at 0 K in r²SCAN+rVV10, by our DFT code, of the elements, the host and any competing phases, each relaxed within its symmetry and searched for lower magnetic states in small cells. Those phases were picked from lists of known and predicted crystals by earlier calculations and learned potentials' estimates, so one may have been missed. Unmeasured cells that seem to be only the host with a little of the guest weren't counted.", "The potentials depend on a compound of which our lists have no measured structure. If it isn't really so stable, the defect would usually cost less."], "on HSE06": ["Our DFT code then relaxed the perfect cell and eight of the defect's structures in HSE06, on the same lattice but without dispersion forces. The perfect cell's atoms moved by up to 0.01 Å, which gained 0.00 eV, and the defect's structures were given the same moves beforehand. The valence-band top and the gap of 1.42 eV are HSE06's by our DFT code for the crystal's own cell, whose atoms were relaxed likewise, but on a k-mesh and with its symmetry kept. That hardly changed the gap.", "At each structure's end our DFT code searched for a lower electronic state, with the net spin free. The atoms were held in that search, so it can miss a state that is lower only once they have moved. For the states that count it found none more than 0.03 eV lower.", "With r²SCAN+rVV10, VASP also relaxed the states that are stable or nearly so in a larger supercell, of 96 atoms whose images lie 14.8 Å apart, and corrected them likewise. That changed their energies by +0.05 eV at +2, −0.01 eV at +1, −0.02 eV at 0, −0.02 eV at −1 and 0.00 eV at −2. In that cell they and the perfect crystal were last relaxed with four k-points in place of one, which by itself changed their energies by up to 0.16 eV. HSE06 wasn't run in that cell, and its energies at those charges are given the same changes. Any other charge takes the change of the nearest one that was repeated.", "As the Fermi level rises through the gap, the defect's charge goes from +1 to 0, then −1. (+1/0) lies 1.00 eV above the valence-band top and 0.42 eV below the conduction-band bottom. (0/−1) lies 1.01 eV above the valence-band top and 0.41 eV below the conduction-band bottom.", "Counting from the valence-band top, the study from r²SCAN+rVV10's energies, in the same gap, has (+1/0) at 0.98 eV; (0/−1) at 1.05 eV.", "At a charge of +1, it has 1 Al at 2.00 Å and 3 Sb at 2.30 Å, and one Al atom has moved 1.2 Å away from it. At a charge of 0, with one unpaired electron and 33% of the atoms' spin on one Al, it has 1 Al at 2.04 Å and 3 Sb at 2.26 to 2.31 Å, and one Al atom has moved 1.4 Å away from it. At a charge of −1, it has 1 As at 1.98 Å and 2 Al at 2.10 Å, and one As atom has moved 1.2 Å away from it.", "At a charge of +3 it can rearrange, but the best such structure that was found misses being stable by 0.60 eV where it comes nearest: it has 1 As at 2.17 Å and 3 Sb at 2.37 Å, and one Al atom has moved 2.7 Å away from it.", "The defect's own relaxation in HSE06 gained 0.01 eV at +3, 0.00 eV at +2, 0.01 eV at +1, 0.01 eV at 0, 0.01 eV at −1, 0.00 eV at −2 and 0.01 eV at −3.", "At a charge of 0 the defect can capture a hole from the valence-band top, which frees 1.00 eV. The atoms then move, by 5.1 amu^½ Å in mass-weighted distance, and give 0.47 eV to phonons, so the emission peaks at 0.53 eV. By the forces that set off that motion, the phonons' mean energy is 20 meV, and so the Huang–Rhys factor is 24. That makes the band 0.23 eV wide at half its height in the cold, and 0.37 eV at 300 K. The two states' parabolas cross 0.15 eV up, which is the classical barrier to capture without light. Any error in HSE06's gap passes into these energies. Stiff modes rule the phonons' mean energy, so the Huang–Rhys factor is a lower bound. This hybrid's light, as it's calculated here, wasn't checked against measurement.", "The charge 0 is stable by only 0.01 eV, which is within this method's error, so it may not be stable at all."], "on DD-RSH-CAM": ["Our DFT code then relaxed the perfect cell and eight of the defect's structures in DD-RSH-CAM, on the same lattice but without dispersion forces. The perfect cell's atoms moved by up to 0.01 Å, which gained 0.00 eV, and the defect's structures were given the same moves beforehand. The valence-band top and the gap of 1.47 eV are DD-RSH-CAM's by our DFT code for the crystal's own cell, whose atoms were relaxed likewise, but on a k-mesh and with its symmetry kept. That hardly changed the gap. DD-RSH-CAM's share of exact exchange falls from 100% at short range to 10% at long range, which is the inverse of the crystal's electronic permittivity, and is half way between at 0.4 Å.", "At each structure's end our DFT code searched for a lower electronic state, with the net spin free. The atoms were held in that search, so it can miss a state that is lower only once they have moved. For the states that count it found none more than 0.03 eV lower.", "With r²SCAN+rVV10, VASP also relaxed the states that are stable or nearly so in a larger supercell, of 96 atoms whose images lie 14.8 Å apart, and corrected them likewise. That changed their energies by +0.05 eV at +2, −0.01 eV at +1, −0.02 eV at 0, −0.02 eV at −1 and 0.00 eV at −2. In that cell they and the perfect crystal were last relaxed with four k-points in place of one, which by itself changed their energies by up to 0.16 eV. DD-RSH-CAM wasn't run in that cell, and its energies at those charges are given the same changes. Any other charge takes the change of the nearest one that was repeated.", "As the Fermi level rises through the gap, the defect's charge goes from +1 to 0, then −1. (+1/0) lies 1.01 eV above the valence-band top and 0.46 eV below the conduction-band bottom. (0/−1) lies 1.07 eV above the valence-band top and 0.41 eV below the conduction-band bottom.", "Counting from the valence-band top, the study from r²SCAN+rVV10's energies, in HSE06's gap of 1.4 eV, has (+1/0) at 0.98 eV; (0/−1) at 1.05 eV. That puts (+1/0) 0.44 eV and (0/−1) 0.37 eV below HSE06's conduction-band bottom.", "At a charge of +1, it has 1 Al at 2.00 Å and 3 Sb at 2.30 Å, and one Al atom has moved 1.2 Å away from it. At a charge of 0, with one unpaired electron and 32% of the atoms' spin on one Al, it has 1 Al at 2.04 Å and 3 Sb at 2.26 to 2.31 Å, and one Al atom has moved 1.4 Å away from it. At a charge of −1, it has 1 As at 1.98 Å and 2 Al at 2.10 Å, and one As atom has moved 1.2 Å away from it.", "At a charge of +3 it can rearrange, but the best such structure that was found misses being stable by 0.42 eV where it comes nearest: it has 1 As at 2.17 Å and 3 Sb at 2.37 Å, and one Al atom has moved 2.8 Å away from it.", "The defect's own relaxation in DD-RSH-CAM gained 0.01 eV at +3, 0.00 eV at +2, 0.01 eV at +1, 0.00 eV at 0, 0.01 eV at −1, 0.00 eV at −2 and 0.01 eV at −3.", "At a charge of 0 the defect can capture a hole from the valence-band top, which frees 1.01 eV. The atoms then move, by 5.1 amu^½ Å in mass-weighted distance, and give 0.44 eV to phonons, so the emission peaks at 0.57 eV. By the forces that set off that motion, the phonons' mean energy is 19 meV, and so the Huang–Rhys factor is 23. That makes the band 0.22 eV wide at half its height in the cold, and 0.36 eV at 300 K. The two states' parabolas cross 0.18 eV up, which is the classical barrier to capture without light. Any error in DD-RSH-CAM's gap passes into these energies. Stiff modes rule the phonons' mean energy, so the Huang–Rhys factor is a lower bound. This hybrid's light, as it's calculated here, wasn't checked against measurement.", "The charge 0 is stable by only 0.03 eV, which is within this method's error, so it may not be stable at all."]}, "run_times": ["HSE06 single point, with a search for lower states, in our DFT code, 2 runs (48 to 49 atoms): 107 to 119 s each on 8 vCPUs (AMD EPYC, Intel Xeon).", "HSE06 relaxation, with a search for lower states, in our DFT code, 9 runs (48 to 49 atoms): 61 to 652 s each on 8 vCPUs (AMD EPYC, Intel Xeon).", "HSE06 band edges of the host in our DFT code (8 atoms): 7 s on 16 vCPUs (AMD EPYC).", "HSE06 relaxation of the host's own cell in our DFT code (8 atoms): 12 s on 8 vCPUs (Intel Xeon).", "HSE06 band edges of the host in our DFT code (8 atoms): 7 s on 8 vCPUs (AMD EPYC).", "DD-RSH-CAM single point, with a search for lower states, in our DFT code, 2 runs (48 to 49 atoms): 90 to 115 s each on 8 vCPUs (AMD EPYC, Intel Xeon).", "DD-RSH-CAM relaxation, with a search for lower states, in our DFT code, 9 runs (48 to 49 atoms): 210 to 746 s each on 8 vCPUs (AMD EPYC, Intel Xeon).", "DD-RSH-CAM band edges of the host in our DFT code (8 atoms): 8 s on 16 vCPUs (AMD EPYC).", "DD-RSH-CAM relaxation of the host's own cell in our DFT code (8 atoms): 22 s on 8 vCPUs (Intel Xeon).", "DD-RSH-CAM band edges of the host in our DFT code (8 atoms): 44 s on 8 vCPUs (Intel Xeon).", "HSE06 single point of a reference in our DFT code (12 atoms): 18 s on 8 vCPUs (AMD EPYC).", "r²SCAN+rVV10 single point, with a search for lower states, in our DFT code, 4 runs (48 to 49 atoms): 35 to 195 s each on 8 vCPUs (AMD EPYC, Intel Xeon).", "r²SCAN+rVV10 single point of a reference in our DFT code (12 atoms): 4 s on 8 vCPUs (AMD EPYC).", "G₀W₀ of the host in our DFT code (8 atoms): 25 s on 16 vCPUs (Intel Xeon).", "G₀W₀ of a doped supercell in our DFT code, 2 runs (49 atoms): 59 to 60 s each on 16 vCPUs (AMD EPYC, Intel Xeon)."]}